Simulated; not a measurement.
{"formula": "Y4CoIr", "space_group": "C2/c", "property": "magnetic ground state among collinear orders", "method": {"name": "r²SCAN", "program": "dft", "known_error": "On metals of V to Ni other than oxides and halides in our tests, it told rightly whether a magnet has a net moment or is an antiferromagnet in 82 of 96, made strong magnets' net moments 14% too large on average, and gave moments to 13 of 22 that have no magnetic order. Its competing phases and elements may have used any of our builds. Put on one zero, their energies agreed within 0.13 meV per atom in nine of ten, but about one magnetic run in fifty ended in another state."}, "notes": ["The moments are spins alone, and a site's is that within a sphere whose radius is about 0.4 of its atom's shortest bond.", "A label such as Y1 counts that element's sites, in the structure's order.", "The values with spin–orbit coupling rest on a further run, with no atom moved and the spins started along c. All the others leave it out.", "Moments that are too large can reverse the polarisation's sign, as they do in iron.", "r²SCAN puts the magnetic metals Cr, Fe and Co too low in energy beside many of their compounds, so one that has been made can seem unstable, most of all where that element is among its competing phases.", "In our tests r²SCAN made most magnetic metals' net moments too large, a few by over half. A weak moment can be several times too large, and even a large one may not be real."], "caution": "Some of these results are doubtful; see the notes after them.", "structure": {"cell": {"a": 8.941, "b": 12.867, "c": 6.316, "beta": 124.69}, "sites": [["Y", "8f", 0.1294, 0.1769, 0.0977], ["Y", "8f", 0.1987, 0.4395, 0.2623], ["Co", "4e", 0, 1.0009, 0.25], ["Ir", "4e", 0, 0.6368, 0.25]], "relaxed_in": "r²SCAN", "starting_structure": "a calculated one from the Alexandria database"}, "values": {"magnetic_order": "ferrimagnetic", "kind_of_order_is_decided_in_this_method": true, "net_moment_μB_per_formula_unit": 0.12, "magnetisation_T": 0.009, "site_moments_μB": {"Y1": 0.12, "Y2": 0.11, "Co": -1.13, "Ir": 0.05}, "spin_polarisation_at_fermi_level_percent": -11, "with_spin_orbit": {"sizes_of_spin_moments_μB": {"Co": 1.13}, "net_spin_moment_μB_per_formula_unit": 0.11}, "without_it_on_the_same_k_points": {"sizes_of_spin_moments_μB": {"Co": 1.14}, "net_spin_moment_μB_per_formula_unit": 0.1}, "list_of_orders": [{"order": "parallel spins on Co", "energy_meV_per_magnetic_atom": 0}, {"order": "spins opposed in none of the Co–Co pairs at 3.16 Å, half at 7.41 Å and 1/4 at 7.45 Å", "energy_meV_per_magnetic_atom": 8.2}, {"order": "spins opposed in none of the Co–Co pairs at 3.16 Å, all at 7.41 Å and half at 7.45 Å", "energy_meV_per_magnetic_atom": 17.4}, {"order": "spins opposed in none of the Co–Co pairs at 3.16 Å, half at 7.41 Å and 3/4 at 7.45 Å", "energy_meV_per_magnetic_atom": 28}, {"order": "spins opposed in all of the Co–Co pairs at 3.16 Å, all at 7.41 Å and half at 7.45 Å", "energy_meV_per_magnetic_atom": 80}]}, "ground_state": {"method": "r²SCAN", "program": "dft", "energy_above_hull_meV_per_atom": 63}, "notes_on_the_results": {"notes": ["By their coarse meshes of k-points, the list's energies can be several meV off.", "The polarisation is averaged over about 0.1 eV, and is negative since it favours the minority spin.", "The sites' moments are largely cancelled by an opposed spin that is spread over the other atoms and between them.", "This is the lowest state found from 11 collinear starts. The list's distances and energies, per Co, are from rougher runs with fewer k-points, on the structure relaxed from parallel spins. With the two compared states relaxed and with the full k-points, the best other state of short period whose large spins aren't parallel (spins opposed in none of the pairs at 3.16 Å, all at 7.41 Å and half at 7.45 Å) lies 16.0 meV per Co higher. An order that turns over less often, as with two layers up and two down, or unevenly, as with one spin in four, lies closer to parallel spins, at +7.0 meV per Co with the full k-points, but isn't counted as the best other state. The list leaves out further states, from +84 up."]}}